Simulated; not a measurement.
{"formula": "C7H5O2I", "space_group": "P2_1", "property": "refractive index and optical absorption", "method": {"name": "r²SCAN+rVV10 by independent particles, moved to HSE06's gap, without excitons, local fields, phonons or spin–orbit coupling", "program": "dft", "known_error": "In our tests on three crystals of molecules or rare-gas atoms the refractive index was 6 to 9% too high, partly because their relaxed cells are denser than the measured ones."}, "notes": ["Local fields, which are strong in a molecule or a molecular ion, would lower the index most along its bonds, and can halve the birefringence, though they hardly changed a carbonate's. If p, d or f levels of I form a band edge, spin–orbit coupling mixes them, which can brighten a weak or forbidden transition, though not one that parity forbids.", "The onsets rest on HSE06's gap, which is too narrow in such crystals, and leave out excitons, which lower a real edge and so take back much of that error, or reverse it. In our two tests, that gap lay 0.3 and 0.4 eV above the measured edge of absorption.", "Coordinates of k are in the reciprocal axes of the conventional cell.", "The remaining notes are on the crystal's structure and ground state.", "In a crystal of molecules, the gap in r²SCAN+rVV10 was typically 35 to 45% narrower than by G₀W₀ in our tests."], "values": {"refractive_index_at_long_wavelengths": 2.04, "electronic_permittivity": 4.15, "refractive_index_at_589_nm": 2.2, "refractive_index_at_589_nm_by_polarisation": {"nearly perpendicular to the bc plane": 1.84, "along b": 2.19, "at 9° from c": 2.53}, "birefringence_at_long_wavelengths": 0.549, "birefringence_at_589_nm": 0.685, "abbe_number": 6.3, "onset_of_direct_absorption_at_1_per_μm_eV": 3.05, "onset_above_band_gap_eV": 0.05, "onset_of_direct_absorption_at_10_per_μm_eV": 3.06, "direct_absorption_at_589_nm_per_μm": 0, "efficiency_of_an_ideal_solar_cell_0.5_μm_thick_by_direct_absorption_percent": 4.0}, "structure": {"cell": {"a": 4.033, "b": 5.848, "c": 14.682, "beta": 91.42}, "sites": [["C", "2a", 0.0291, 0.0054, 0.1693], ["C", "2a", 0.0427, 1, 0.2636], ["C", "2a", 0.076, 0.3404, 0.6745], ["C", "2a", 0.1289, 0.3423, 0.8939], ["C", "2a", 0.2466, 0.1416, 0.6933], ["C", "2a", 0.3002, 0.1433, 0.8641], ["C", "2a", 0.3481, 0.0553, 0.7787], ["H", "2a", 0.0255, 0.3819, 0.6034], ["H", "2a", 0.1339, 0.1969, 0.0645], ["H", "2a", 0.1717, 0.1448, 0.2944], ["H", "2a", 0.4062, 0.0439, 0.9202], ["H", "2a", 0.4873, 0.897, 0.7788], ["O", "2a", 0.106, 0.3875, 0.977], ["O", "2a", 0.1789, 0.1807, 0.1316], ["I", "2a", 0.3869, 0.9417, 0.5804]], "relaxed_in": "r²SCAN+rVV10", "starting_structure": "a measured one from the Crystallography Open Database"}, "ground_state": {"method": "r²SCAN+rVV10", "program": "dft", "energy_above_hull_meV_per_atom": 301, "magnetic_order": "none"}, "notes_on_the_results": {"notes": ["Every transition is moved up by 0.63 eV, which makes the least direct gap 3.05 eV, as in HSE06. The band gap in HSE06 is 3.00 eV, and without phonons nothing is absorbed between the two.", "The transition across r²SCAN+rVV10's least direct gap, at a point near k = (0, 0.4, 0), is weak: its Kane energy 2|p|²/m is 0.92 eV, as a mean over polarisations. That is summed over the 2 transitions within about 0.03 eV of the lowest. The first transition at that point whose mean Kane energy is 1 eV or more lies 2.00 eV higher. But absorption is strong just above that gap, so the transition across the least direct gap doesn't describe the edge.", "The polarisations' onsets lie close together: their spread, from where one reaches 1 per μm to where all do, is 0.01 eV.", "Up to 10 eV, the mean ε₂, smoothed by 0.1 eV, has peaks of 6.3 at 3.6 eV, 4.9 at 5.1 eV, 3.5 at 8.0 eV and 2.3 at 8.9 eV.", "Sunlight (AM1.5G) offers 1.8 mA/cm² above the band gap of 3.00 eV, of which a film 500 nm thick on a mirror, with no reflection at its front, absorbs 1.6. With only the radiative loss of a perfect absorber with that gap, a film's efficiency would be 4.0%."]}, "run_times": {"this_property": ["HSE06 single point with band energies (30 atoms, 24 k-points, bands at 5 k-points): 32 s on 16 vCPUs (AMD EPYC).", "r²SCAN+rVV10 single point with independent-particle optics (30 atoms, 48 k-points, 24-point k-mesh for the optics, 142 bands, k·p interpolation between the k-points): 26 s on 16 vCPUs (AMD EPYC).", "r²SCAN+rVV10 single point with independent-particle optics (30 atoms, 48 k-points, 1 k-point for the optics, 41 empty bands): 21 s on 16 vCPUs (AMD EPYC).", "Together these used 21 vCPU-minutes."]}}